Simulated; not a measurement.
{"formula": "CdZn7Se8", "space_group": "F-43m", "property": "point defect", "of": {"defect": "interstitial Zn"}, "method": {"name": "HSE06 supercell at one k-point, with the atoms held where r²SCAN left them after a search in PBEsol, and corrected for its size", "program": "VASP 6.6.1, with our DFT code for the band gap and the permittivities, and pydefect 0.10.1 for the correction", "known_error": "This sort of defect wasn't checked systematically, but donors' levels deeper than 0.1 eV were 0.3 eV from measured ones on average, and anion vacancies' 0.5 eV."}, "notes": ["Charges from +2 to 0 were calculated, in a supercell of 64 atoms whose images lie 11.5 Å apart. There, at one mean-value k-point, away from Γ, VASP relaxed six defect structures with PBEsol, and then, with r²SCAN, the best at each charge that the defect held. A relaxation stops, often at its first step in the second functional, once it is predicted to gain under 4 meV more in the first or 8 meV in the second, and that gain is counted. One that runs out of steps may have up to 50 meV left. The size correction (after Kumagai and Oba) uses a static permittivity of 9.6.", "Only its likeliest places were calculated, so a lower one may have been missed. Only the nearest neighbours are listed, so longer bonds may be left out.", "A shallow level's depth isn't the hybrid's own, since the model takes its mass and permittivity from the study in r²SCAN.", "The remaining notes are on the crystal's structure and ground state.", "The gap in r²SCAN is typically 20 to 30% too narrow, by our tests."], "caution": "Some of these results are doubtful; see the notes after them.", "values": {"host_band_gap_eV": 2.21, "stable_charges": [2, 1, 0], "further_charges_may_be_stable": true, "transition_levels": [{"charges": "+2/+1", "above_valence_band_eV": 2.13, "below_conduction_band_eV": 0.08, "kind": "shallow donor"}, {"charges": "+1/0", "above_valence_band_eV": 2.19, "below_conduction_band_eV": 0.02, "kind": "shallow donor"}]}, "structure": {"cell": {"a": 11.452}, "sites": [["Cd", "4a", 0, 0, 0], ["Zn", "4b", 0.5, 0.5, 0.5], ["Zn", "24g", 0.0007, 0.25, 0.25], ["Se", "16e", 0.3749, 0.3749, 0.3749], ["Se", "16e", 0.8692, 0.8692, 0.8692]], "relaxed_in": "r²SCAN", "starting_structure": "an ordered model of a disordered alloy, made by putting other elements into a structure from the Materials Project or the Crystallography Open Database and relaxing it with the learned potential PET-OMat"}, "ground_state": {"method": "r²SCAN", "program": "our DFT code", "energy_above_hull_meV_per_atom": 12, "magnetic_order": "none"}, "notes_on_the_results": {"notes": ["VASP then ran HSE06 on three of the defect's structures and on the perfect cell, with the atoms held. Those are the states that were stable in r²SCAN or might become so, and the hybrid hasn't tested any other charge. The valence-band top is the perfect cell's highest level, moved by r²SCAN's step from its k-point to the true top, and the gap of 2.2 eV is HSE06's by our DFT code.", "As the Fermi level rises through the gap, the defect's charge goes from +2 to +1, then 0. (+2/+1) is shallow: no deeper state of its electron was found, and a hydrogen-like model with a calculated band mass of 0.13 free-electron masses binds it by roughly 0.079 eV. (+1/0) is shallow: no deeper state of its electron was found, and a hydrogen-like model with a calculated band mass of 0.13 free-electron masses binds it by roughly 0.02 eV. No negative state was found to be stable in the gap.", "Counting from the valence-band top, the study from r²SCAN's energies, in the same gap, has (+2/0) at 2.11 eV.", "At a charge of +2, it has 4 Se at 2.43 Å.", "No run was made at a negative charge, since the search stops where PBEsol shows no level of the defect's own for more electrons, so such a state isn't ruled out."]}, "run_times": {"this_property": ["Our DFT code, r²SCAN single point (16 atoms, 3×3×3 k-mesh): 6 s on 4 vCPUs (AMD EPYC).", "Our DFT code, HSE06 single point (16 atoms, 3×3×3 k-mesh): 28 s on 16 vCPUs (AMD EPYC).", "Our DFT code, r²SCAN single point with band energies (16 atoms, 4×4×4 k-mesh, bands at 4 k-points): 8 s on 4 vCPUs (AMD EPYC).", "Our DFT code, r²SCAN DFPT Γ-point phonons, permittivity and Born charges with their ground state (16 atoms, 4×4×4 k-mesh, 4×4×4 k-mesh for the density and further k-points of its own for the field's response): 78 s on 16 vCPUs (AMD EPYC).", "pydefect, finite-size charge corrections, 8 runs: 2 to 4 s each on 4 vCPUs (AMD EPYC), summing to 24 s.", "Its runs, timed or not, include those on the perfect crystal, and the semilocal search for the defect's structures."]}}